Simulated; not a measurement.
{"formula": "MoSe2", "space_group": "P6_3/mmc", "property": "point defect", "of": {"defect": "Br on Se's site"}, "method": {"name": "HSE06 supercell at one k-point, with the atoms held where r²SCAN+rVV10 left them after a search in PBEsol, and corrected for its size", "program": "VASP 6.6.1, with our DFT code for the band gap and the permittivities, and pydefect 0.10.1 for the correction", "known_error": "Twenty donors' levels were 0.13 eV from measured ones on average, but the eight deeper than 0.1 eV were 0.3 off and the worst 1.2."}, "notes": ["Charges from +1 to −1 were calculated, in a supercell of 54 atoms whose images lie 9.9 Å apart. There, at one mean-value k-point, away from Γ, VASP relaxed nine defect structures with PBEsol, and then, with r²SCAN+rVV10, the best at each charge that the defect held. A relaxation stops, often at its first step in the second functional, once it is predicted to gain under 4 meV more in the first or 8 meV in the second, and that gain is counted. One that runs out of steps may have up to 50 meV left. The size correction (after Kumagai and Oba) uses a static permittivity of 6.5 to 16.3 by axis.", "Only the nearest neighbours are listed, so longer bonds may be left out.", "The remaining notes are on the crystal's structure and ground state.", "A real form can lie above another if it is made at high pressure or temperature. DFT can also misrank two forms, as r²SCAN puts rutile above anatase, and hcp Co above bcc."], "caution": "Some of these results are doubtful; see the notes after them.", "structure": {"cell": {"a": 3.309, "c": 13.224}, "sites": [["Mo", "2b", 0, 0, 0.25], ["Se", "4f", "1/3", "2/3", 0.1248]], "relaxed_in": "r²SCAN+rVV10", "starting_structure": "a calculated one from the Materials Project"}, "values": {"host_band_gap_eV": 1.48, "stable_charges": [1, 0], "transition_levels": [{"charges": "+1/0", "above_valence_band_eV": 0.96, "below_conduction_band_eV": 0.52}]}, "ground_state": {"method": "r²SCAN+rVV10", "program": "our DFT code", "energy_above_hull_meV_per_atom": 6, "magnetic_order": "none"}, "notes_on_the_results": {"notes": ["The perfect crystal gains by a distortion that a defect or a carrier set off in another calculation, so it is probably unstable at 0 K, and these numbers are for the undistorted form.", "VASP then ran HSE06 on four of the defect's structures and on the perfect cell, with the atoms held. Those are the states that were stable in r²SCAN or might become so, and the hybrid hasn't tested any other charge. The valence-band top is the perfect cell's highest level, moved by r²SCAN's step from its k-point to the true top, and the gap of 1.5 eV is HSE06's by our DFT code.", "As the Fermi level rises through the gap, the defect's charge goes from +1 to 0. (+1/0) lies 0.96 eV above the valence-band top and 0.52 eV below the conduction-band bottom. No negative state was found to be stable in the gap (though the crossing (0/−1) lies only 0.02 eV inside the conduction band).", "Counting from the valence-band top, the study from r²SCAN+rVV10's energies, in the same gap, has (+1/0) at 0.96 eV; (0/−1) at 1.36 eV.", "At a charge of +1, it has 3 Mo at 2.57 Å, where Se had 3 Mo at 2.53 Å. At a charge of 0, with one unpaired electron and 75% of the atoms' spin on two Mo, it has 3 Mo at 2.61 to 2.67 Å, where Se had 3 Mo at 2.53 Å.", "The remaining notes are on the crystal's structure and ground state.", "The crystal lies 6 meV per atom above another structure of this formula, one from the Materials Project in space group R3m.", "At its size, the gap in r²SCAN+rVV10 is typically 20 to 40% too narrow, by our tests, and can be under half the real one."]}, "run_times": {"this_property": ["Our DFT code, r²SCAN single point, 2 runs (6 atoms): 4 s (98 k-points) and 5 s (363 k-points) on 4 vCPUs (Intel Xeon).", "Our DFT code, r²SCAN single point with band energies, 4 runs (6 atoms): from 3 s (98 k-points, bands at 22 k-points) to 7 s (98 k-points, bands at 70 k-points) on 4 vCPUs, summing to 19 s.", "Our DFT code, HSE06 single point with band energies (6 atoms, 128 k-points, bands at 3 k-points): 32 s on 16 vCPUs (AMD EPYC).", "Our DFT code, r²SCAN DFPT Γ-point phonons, permittivity and Born charges with their ground state (6 atoms, 128 k-points, 128-point k-mesh for the density and further k-points of its own for the field's response): 53 s on 4 vCPUs (AMD EPYC).", "pydefect, finite-size charge corrections, 15 runs: 2 to 3 s each on 4 vCPUs, summing to 34 s.", "Its runs, timed or not, include those on the perfect crystal, and the semilocal search for the defect's structures."]}}